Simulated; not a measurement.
{"formula": "WPd6Pt", "space_group": "Amm2", "property": "Bader charges", "method": {"name": "r²SCAN, with Bader's analysis of the density", "program": "our DFT code", "known_error": "In our tests on over 100 crystals, our DFT code's and VASP's mean charges of an element differed by 0.01 e in the median, and by about 0.3 e at most, in perchlorates, where our DFT code's match a calculation with all the electrons."}, "notes": ["Sites are numbered by element in the order of the structure's list, and are given only where an element's atoms differ by 0.05 e or more.", "A Bader charge is not an oxidation state: in a salt it's usually smaller, and in an alloy it also counts how the atoms share the space.", "Our own script averages the atoms' charges, and gives any maximum of the density on a bond between two like atoms of a non-metal or metalloid to those atoms.", "Electrons between the atoms, as in an electride, count as an atom's unless the density has a maximum there.", "The values leave out spin–orbit coupling."], "values": {"mean_charges_e": {"W": 1.19, "Pd": -0.12, "Pt": -0.46}, "charges_of_unlike_sites_e": {"Pd1": -0.18, "Pd2": 0.02, "Pd3": -0.15, "Pd4": -0.14}, "mean_basin_volumes_Å3": {"W": 14.0, "Pd": 14.7, "Pt": 17.1}}, "structure": {"cell": {"a": 4.471, "b": 5.528, "c": 9.657}, "sites": [["W", "2a", 0, 0, 0], ["Pd", "2a", 0, 0, 0.4972], ["Pd", "2b", 0.5, 0, 0.3357], ["Pd", "4d", 0, 0.2489, 0.2472], ["Pd", "4e", 0.5, 0.2472, 0.0853], ["Pt", "2b", 0.5, 0, 0.8416]], "relaxed_in": "r²SCAN", "starting_structure": "a calculated one from the Alexandria database"}, "ground_state": {"method": "r²SCAN", "program": "our DFT code", "energy_above_hull_meV_per_atom": 82, "magnetic_order": "none"}, "run_times": {"this_property": ["Our DFT code, r²SCAN single point with Bader charges (8 atoms, 768 k-points): 98 s on 4 vCPUs (Intel Xeon)."]}}